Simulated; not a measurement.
{"formula": "KNa3Ag2As2", "space_group": "Pm", "property": "Bader charges", "method": {"name": "r²SCAN, with Bader's analysis of the density", "program": "our DFT code", "known_error": "In our tests on over 100 crystals, our DFT code's and VASP's mean charges of an element differed by 0.01 e in the median, and by about 0.3 e at most, in perchlorates, where our DFT code's match a calculation with all the electrons."}, "notes": ["A Bader charge is not an oxidation state: in a salt it's usually smaller, and in an alloy it also counts how the atoms share the space.", "Our own script averages the atoms' charges, and gives any maximum of the density on a bond between two like atoms of a non-metal or metalloid to those atoms."], "values": {"mean_charges_e": {"K": 0.72, "Na": 0.82, "Ag": -0.28, "As": -1.31}, "mean_basin_volumes_Å3": {"K": 20.7, "Na": 11.1, "Ag": 29.4, "As": 42.3}}, "structure": {"cell": {"a": 5.791, "b": 5.686, "c": 6.108, "beta": 101.01}, "sites": [["K", "1a", 0, 0, 0], ["Na", "1a", 0.3572, 0, 0.6547], ["Na", "1b", 0.0787, 0.5, 0.3675], ["Na", "1b", 0.7156, 0.5, 0.6979], ["Ag", "2c", 0.541, 0.2517, 0.1829], ["As", "1a", 0.8035, 0, 0.4715], ["As", "1b", 0.273, 0.5, 0.8945]], "relaxed_in": "r²SCAN", "starting_structure": "a calculated one from the Open Quantum Materials Database"}, "ground_state": {"method": "r²SCAN", "program": "our DFT code", "energy_above_hull_meV_per_atom": 24, "magnetic_order": "none"}, "notes_on_the_results": {"notes": ["The remaining notes are on the crystal's structure and ground state.", "At its size, the gap in r²SCAN is typically 20 to 40% too narrow, by our tests, and can be under half the real one."]}, "run_times": {"this_property": ["Our DFT code, r²SCAN single point with Bader charges (8 atoms, 200 k-points): 46 s on 4 vCPUs (Intel Xeon)."]}}